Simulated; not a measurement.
{"formula": "Cs2ZnGe3Se8", "space_group": "P2_12_12_1", "property": "the gap, split-off energies, and Rashba and valley splittings of an insulator", "method": {"name": "a study of the band edges with spin–orbit coupling, starting from the crystal as relaxed in r²SCAN+rVV10", "program": "dft", "settings": {"functional": "r2SCAN"}, "run_in": "r²SCAN with spin–orbit coupling", "as_run": ["The DFT code calculated the crystal again in r²SCAN with spin–orbit coupling, self-consistently and with no atom moved."], "in_general": "The DFT code finds the band edges self-consistently with spin–orbit coupling, on the ground state's structure. A Rashba or other linear coefficient is half the slope at which the spins' branches part, from where time reversal joins them. In r²SCAN, split-off energies lie typically 5% under the measurements in Carrier and Wei (arXiv:cond-mat/0403409). One giant Rashba splitting matches Sakano's photoemission (arXiv:1205.3005). The gaps are too narrow. The DFT code gives the levels and spins. Our own scripts take their differences and slopes, and take the crystal field out of a split-off energy by Hopfield's model."}, "notes": ["The DFT code calculated the crystal again in r²SCAN with spin–orbit coupling, self-consistently and with no atom moved."], "caution": "Some of these results are doubtful; see the notes after them.", "structure": {"cell": {"a": 7.578, "b": 12.493, "c": 17.674}, "sites": [["Cs", "4a", 0.2462, 0.1837, 0.3488], ["Cs", "4a", 0.2475, 0.1213, 0.9472], ["Zn", "4a", 0.0094, 0.9985, 0.6522], ["Ge", "4a", 0.009, 0.5196, 0.3474], ["Ge", "4a", 0.2368, 0.5519, 0.6782], ["Ge", "4a", 0.2373, 0.5622, 0.017], ["Se", "4a", 0.0037, 0.8947, 0.0478], ["Se", "4a", 0.0062, 0.902, 0.2612], ["Se", "4a", 0.0157, 0.115, 0.7647], ["Se", "4a", 0.0201, 0.1176, 0.5406], ["Se", "4a", 0.2374, 0.3662, 0.6422], ["Se", "4a", 0.2406, 0.1282, 0.1505], ["Se", "4a", 0.2402, 0.374, 0.8444], ["Se", "4a", 0.2401, 0.3766, 0.0521]], "relaxed_in": "r²SCAN+rVV10", "starting_structure": "a measured one from the Crystallography Open Database"}, "values": {"band_gap_with_spin–orbit_coupling_in_r²SCAN_in_eV": 1.7, "split-off_energy_of_the_valence_edge_in_r²SCAN_in_eV": null, "spin_splitting_at_the_valence_edge_in_r²SCAN_in_meV": 0, "linear_coefficient_of_the_valence_edge's_spin_splitting_in_r²SCAN_in_eV_Å": 0.08, "share_of_Rashba's_pattern_in_the_valence_edge's_spins_in_r²SCAN_in_%": 0, "share_of_the_valence_edge's_spins_on_one_axis_in_r²SCAN_in_%": 56, "overall_share_of_the_valence_edge's_spins_on_one_axis_in_r²SCAN_in_%": 56, "split-off_energy_of_the_conduction_edge_in_r²SCAN_in_eV": null, "spin_splitting_at_the_conduction_edge_in_r²SCAN_in_meV": 1, "linear_coefficient_of_the_conduction_edge's_spin_splitting_in_r²SCAN_in_eV_Å": null, "share_of_Rashba's_pattern_in_the_conduction_edge's_spins_in_r²SCAN_in_%": null, "share_of_the_conduction_edge's_spins_on_one_axis_in_r²SCAN_in_%": null, "overall_share_of_the_conduction_edge's_spins_on_one_axis_in_r²SCAN_in_%": null, "valley_splitting_of_the_valence_edge_in_r²SCAN_in_meV": 0}, "notes_on_the_results": {"notes": ["Band gap with the coupling: 1.70 eV, direct, at a point near k = (0, 0.17, 0), against 1.74 eV without it. Here k is in the reciprocal axes of the conventional cell.", "Without the coupling, the valence edge at Γ has three levels within 107 meV. With it, the second pair of levels there lies 76 meV lower than the first, and the third 125 meV lower. The closest fit to one threefold level has a split-off energy of 55 meV. That doesn't count as a value, since without the coupling another level lies only 7.6 meV beyond them, and may be among those pairs.", "Without the coupling, the conduction edge isn't a threefold level that lies clear of the other bands, so it gets no split-off energy.", "Spins at the valence edge: the band's two branches lie within 1 meV of each other. Near Γ they part by 2αk, with a linear coefficient α of 0.08 eV Å along [0 1 0], 0.05 along [1 0 0], and next to nothing at right angles to both. The spins turn the opposite way to k as k goes round the point, in Dresselhaus's pattern. Their component along any one axis makes up at most 56% of their squared length, with each direction of k weighted by its splitting squared. Rashba's pattern makes up 0% of the spins' squared length, with the same weights.", "Spins at the conduction edge: the band's two branches lie within 1 meV of each other. The edge lies 0.084 Å⁻¹ from Γ, where time reversal makes them meet, and 20 meV lower than the band there. That is more than the splitting, so the edge has been moved by something else, and no linear coefficient describes it."]}, "run_times": {"this_calculation": ["r²SCAN single point, 2 runs (56 atoms): 24 s (8 k-points) and 84 s (45 k-points) on 16 vCPUs (AMD EPYC).", "r²SCAN single point with band energies, 2 runs (56 atoms, 8 k-points): 86 s (bands at 28 k-points) and 2.3 min (bands at 34 k-points) on 16 vCPUs (AMD EPYC).", "r²SCAN+SOC single point with band energies (56 atoms, 8 k-points, with a search for the band edges over many further k-points): 22 min on 16 vCPUs (AMD EPYC).", "Together these used 7.2 vCPU-hours."]}}